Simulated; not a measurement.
{"formula": "Zr5Rh4Cu", "space_group": "P4/mmm", "property": "plasma frequency and Fermi velocity", "method": {"name": "r²SCAN", "program": "The DFT code and BoltzTraP2 26.3.1", "known_error": "In our tests on 28 metals, its plasma frequencies missed the measured ones by 13% in the median and were mostly too high, most of all in the magnets Fe and FeSn, at 1.7 and 2.6 times the measured."}, "notes": ["BoltzTraP2 interpolated the bands from 795 irreducible k-points. The sums over the Fermi surface are at 300 K, without spin–orbit coupling. The plasma frequency is Drude's, unscreened. All electrons are taken to have one mean free path λ, which isn't calculated. Correlations that make electrons heavier are left out."], "structure": {"cell": {"a": 3.307, "c": 16.072}, "sites": [["Zr", "1a", 0, 0, 0], ["Zr", "2g", 0, 0, 0.2009], ["Zr", "2g", 0, 0, 0.4008], ["Rh", "2h", 0.5, 0.5, 0.0993], ["Rh", "2h", 0.5, 0.5, 0.2992], ["Cu", "1d", 0.5, 0.5, 0.5]], "relaxed_in": "r²SCAN", "starting_structure": "a calculated one from the Alexandria database"}, "values": {"plasma_frequency_eV": 5.02, "rms_fermi_velocity_1e5_m_per_s": 4.33, "resistivity_times_mean_free_path_1e-16_ohm_m2": 9.22, "lowest_plasma_frequency_eV": 3.33, "highest_plasma_frequency_eV": 5.68, "resistivity_times_mean_free_path_along_best_axis_1e-16_ohm_m2": 7.18, "resistivity_times_mean_free_path_along_worst_axis_1e-16_ohm_m2": 21.3}, "ground_state": {"method": "r²SCAN", "program": "dft", "energy_above_hull_meV_per_atom": 67, "magnetic_order": "none"}, "notes_on_the_results": {"notes": ["The plasma frequency is 5.68 eV in the ab plane and 3.33 along c, with a root mean square of 5.02. On their own k-mesh, these sums have 0.90 states per eV and atom at the Fermi level.", "The resistivity times λ is 7.18 × 10⁻¹⁶ Ω m² in the ab plane and 21.3 along c, with a harmonic mean of 9.22."]}, "run_times": {"this_property": ["r²SCAN single point with band energies (10 atoms, 288 k-points, bands at 56 k-points): 22 s on 4 vCPUs (Intel Xeon).", "r²SCAN single point with band energies, 6 runs (10 atoms, 288 k-points): from 6 s (bands at 128 k-points) to 27 s (bands at 320 k-points) on 16 vCPUs (AMD EPYC), summing to 82 s.", "BoltzTraP2, band interpolation and Boltzmann transport, 4 runs (10 atoms): from 4 s (10 bands, 56 irreducible k-points) to 9 s (10 bands, 795 irreducible k-points) on 4 vCPUs (Intel Xeon), summing to 23 s.", "Together these used 25 vCPU-minutes."]}}